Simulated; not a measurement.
{"formula": "Ti2Cu3", "space_group": "P4/nmm", "property": "Raman spectrum", "method": {"name": "harmonic modes at Γ, from force constants by displacements in r²SCAN", "program": "The DFT code, with our own scripts for the modes and their symmetries", "known_error": "In our tests on 8 metals, half of 23 measured Raman lines were met within 2.1%, but three were 13 to 15% off."}, "notes": ["The lines' areas aren't calculated.", "Scattering by magnons is left out.", "The k-points can move a metal's low modes far: in our tests a denser mesh raised one by half in one metal, and made a large imaginary one real in another.", "The remaining notes are on the crystal's structure and ground state.", "r²SCAN can give a metal moments that are too large, or that the real one lacks, and can choose the wrong order."], "caution": "Some of these results are doubtful; see the notes after them.", "values": {"lines_allowed_by_symmetry": 10, "strongest_line_cm-1": null, "strongest_line_percent_of_area": null, "strongest_line_efficiency_1e-9_per_cm_per_sr": null, "total_efficiency_1e-9_per_cm_per_sr": null, "lines": [{"frequency_cm-1": 85, "symmetry": "Eg", "kinetic_energy_and_motion": "Cu 78%, Ti 22%"}, {"frequency_cm-1": 117, "symmetry": "A1g", "kinetic_energy_and_motion": "Cu 86%"}, {"frequency_cm-1": 160, "symmetry": "Eg", "kinetic_energy_and_motion": "Cu 72%, Ti 28%"}, {"frequency_cm-1": 192, "symmetry": "A1g", "kinetic_energy_and_motion": "Cu 99%"}, {"frequency_cm-1": 194, "symmetry": "Eg", "kinetic_energy_and_motion": "Cu 97%"}, {"frequency_cm-1": 202, "symmetry": "A1g", "kinetic_energy_and_motion": "Cu 100%"}, {"frequency_cm-1": 236, "symmetry": "Eg", "kinetic_energy_and_motion": "Ti 55%, Cu 45%"}, {"frequency_cm-1": 269, "symmetry": "Eg", "kinetic_energy_and_motion": "Ti 92%"}, {"frequency_cm-1": 279, "symmetry": "A1g", "kinetic_energy_and_motion": "Ti 89%"}, {"frequency_cm-1": 324, "symmetry": "A1g", "kinetic_energy_and_motion": "Ti 96%"}], "optical_modes_by_where_symmetry_allows_them": {"Raman": "5A1g + 5Eg", "infrared": "4A2u + 4Eu"}}, "structure": {"origin_choice": 2, "cell": {"a": 3.119, "c": 13.921}, "sites": [["Ti", "2c", 0.25, 0.25, 0.0609], ["Ti", "2c", 0.25, 0.25, 0.6459], ["Cu", "2c", 0.25, 0.25, 0.2549], ["Cu", "2c", 0.25, 0.25, 0.4556], ["Cu", "2c", 0.25, 0.25, 0.8357]], "relaxed_in": "r²SCAN", "starting_structure": "a measured one from the Crystallography Open Database"}, "ground_state": {"method": "r²SCAN", "program": "dft", "energy_above_hull_meV_per_atom": 2, "magnetic_order": "antiferromagnetic"}, "notes_on_the_results": {"notes": ["In r²SCAN the crystal has no gap, so any laser would be in resonance.", "Its harmonic spectrum, by frozen waves, has a mode of 36i cm⁻¹ at M, so the crystal may distort at 0 K, and all of this is for the undistorted structure. r²SCAN can invent an imaginary mode in a magnetic metal: in our test it gave a stable ferromagnet (hcp Co) a large one, in two programs.", "The remaining notes are on the crystal's structure and ground state.", "Learned potentials relaxed some other structures of this formula and put them higher, and DFT didn't calculate them, so one may still be lower."]}, "run_times": {"this_property": ["r²SCAN finite-difference Γ-point phonons with their ground state (20 atoms, 324 k-points, spin-polarised): 36 min on 16 vCPUs (AMD EPYC)."]}}